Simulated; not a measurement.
{"formula": "Tl2NiI2Cl2", "space_group": "Fmmm", "property": "electric field gradients and quadrupole couplings", "method": {"name": "r²SCAN+U+rVV10 (U = 2.4 eV on Ni)", "program": "our DFT code", "known_error": "In our tests on 74 crystals, none a known magnet or with a U, 83 quadrupole couplings lay typically 10% from the measured ones, but small ones can be far off, and in four salts with nearly degenerate d orbitals Fe's Mössbauer splittings were mostly 1.6 to 3 times too large."}, "notes": ["The gradients are for atoms at rest. Vzz is the tensor's principal value of largest size. A coupling is the size of eQVzz/h, for the isotope's tabulated quadrupole moment Q (Stone, IAEA, INDC(NDS)-0833, 2021).", "Spin–orbit coupling is left out, which can move the gradients at and beside Tl and I. In our tests it moved some heavy elements' by next to nothing, and Bi's in Bi₂Se₃ by over half.", "The gradient at Ni is less sure than the known error says. In our repeats of gradients over 0.3 × 10²¹ V/m² that passed our other checks, our DFT code's and VASP's sizes differed by over a quarter at 17 of 48 sites of Ni and 12 of 44 of Ir, against 4% of all others.", "We haven't compared a gradient at Tl with measurement, so the known error doesn't cover it.", "The gradients are those of the magnetic state, whose order, uneven filling of the orbitals or slight distortion can give a site a gradient or an asymmetry that the structure's symmetry forbids. Where it makes a site's atoms differ, the largest is given. An NQR line leaves out the hyperfine field of that order, which would split it.", "The remaining notes are on the crystal's structure and ground state.", "In our tests on five chlorides and bromides, the gap in r²SCAN with a U was up to 1.5 eV too narrow.", "With spin–orbit coupling a gap in r²SCAN+U+rVV10 is usually too narrow, so it needn't be nearer the real one than the gap without.", "r²SCAN+U+rVV10 can choose the wrong magnetic order, or give one to a crystal that really has none."], "caution": "The crystal's structure or ground state is in some doubt; see the notes after the results.", "structure": {"cell": {"a": 8.362, "b": 9.547, "c": 11.622}, "sites": [["Tl", "8f", 0.25, 0.25, 0.25], ["Ni", "4a", 0, 0, 0], ["I", "8h", 0, 0.2853, 0], ["Cl", "8i", 0, 0, 0.1964]], "relaxed_in": "r²SCAN+U+rVV10 (U = 2.4 eV on Ni)", "starting_structure": "a calculated one from the Alexandria database"}, "values": {"sites": {"Tl": {"Vzz_1e21_V_per_m2": 4.39, "asymmetry": 0.23}, "Ni": {"Vzz_1e21_V_per_m2": 20.6, "asymmetry": 0.33, "isotope": "61Ni", "quadrupole_coupling_size_MHz": 80.6, "highest_NQR_line_MHz": 41.0}, "I": {"Vzz_1e21_V_per_m2": 25.8, "asymmetry": 0.01, "isotope": "127I", "quadrupole_coupling_size_MHz": 428, "highest_NQR_line_MHz": 129}, "Cl": {"Vzz_1e21_V_per_m2": 8.75, "asymmetry": 0.5, "Vzz_axis": "along c (towards a neighbouring Ni)", "isotope": "35Cl", "quadrupole_coupling_size_MHz": 17.3, "highest_NQR_line_MHz": 9.0}}}, "ground_state": {"method": "r²SCAN+U+rVV10", "program": "our DFT code", "energy_above_hull_meV_per_atom": 167, "magnetic_order": "antiferromagnetic"}, "notes_on_the_results": {"notes": ["By Löwdin's projections, Cl's p orbital along the axis of Vzz holds 1.77 electrons, and the two across it 1.86 each on average. These counts move charge from anions to cations, so they compare only between sites with like neighbours, and to about 0.03 electron. In our tests an imbalance of under 0.2 electron followed the gradient poorly.", "The remaining notes are on the crystal's structure and ground state.", "The electrons with a U may settle in several states, and this is the lowest that a search found in this cell."]}, "run_times": {"this_property": ["Our DFT code, r²SCAN+U+rVV10 single point with electric field gradients (14 atoms, 96 k-points, spin-polarised): 64 s on 16 vCPUs (Intel Xeon).", "Our DFT code, r²SCAN+U+rVV10 single point (14 atoms, 96 k-points, spin-polarised): 2.9 min on 16 vCPUs (Intel Xeon).", "Together these used 63 vCPU-minutes."]}}